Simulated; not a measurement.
{"formula": "ScNb2Si2", "space_group": "P4/mbm", "property": "optical response and colour of a metal", "method": {"name": "r²SCAN", "program": "dft", "known_error": "In our tests on 21 metals, its reflectance near 633 nm missed the measured one by 4 percentage points in the median, but by 19 to 28 in copper, TiN and AuAl₂, and in an earlier test by 38 in VN."}, "notes": ["The spectrum is that of independent particles, without local fields or spin–orbit coupling. The free electrons' damping isn't calculated, but taken as 0.1 eV. The transitions between bands are smeared by 0.1 eV, and their lifetimes, which would smooth peaks and dips, are left out.", "A reflectance is a flat surface's at normal incidence, and the colour is that of its mirror reflection in daylight. They and ε are means over polarisations. The film is free-standing and has that mean ε, and the sunlight is AM1.5G. The sphere is far smaller than the wavelength, and a value for a range is a mean over photon energy.", "The lowest plasmon is taken as the first energy at which ε₁ rises through zero with an ε₂ under 2, or under 5 if that zero is sharp. The strongest peak of energy loss can lie far higher. Over 8 eV ε₁ often grazes zero, so the plasmon can be many eV wide, and another zero could have counted. Its energy hasn't been tested against measurement."], "structure": {"cell": {"a": 6.898, "c": 3.455}, "sites": [["Sc", "2a", 0, 0, 0], ["Nb", "4h", 0.169, 0.669, 0.5], ["Si", "4g", 0.3754, 0.8754, 0]], "relaxed_in": "r²SCAN", "starting_structure": "a calculated one from the Alexandria database"}, "values": {"unscreened_plasma_energy_of_free_electrons_eV": 3.44, "least_unscreened_plasma_energy_over_polarisations_eV": 1.8, "polarisation_of_plasmon_and_onset": "along c", "lowest_plasmon_eV": 18.76, "interband_onset_eV": null, "reflectance_percent": {"450 nm": 50, "550 nm": 52, "633 nm": 52, "650 nm": 52}, "permittivity_at_633_nm": {"ε1": 8.1, "ε2": 24}, "interband_ε2": {"0.5 eV": 38, "0.75 eV": 14, "1 eV": 14, "1.25 eV": 19, "1.5 eV": 23, "2 eV": 23, "3 eV": 18, "5 eV": 11}, "colour_CIELAB": {"L*": 77, "a*": -1, "b*": 1, "C*": 1}, "sunlight_absorbed_by_an_opaque_piece_percent": 47, "daylight_through_a_10_nm_film_percent": 19, "width_of_hyperbolic_range_eV": 0.25, "absorption_of_a_small_sphere_in_water_um2_per_um3": {"400 to 700 nm": 11, "700 to 1350 nm": 4.6}, "mean_interband_ε2_from_800_to_2500_nm": 19}, "ground_state": {"method": "r²SCAN", "program": "dft", "energy_above_hull_meV_per_atom": 34, "magnetic_order": "none"}, "notes_on_the_results": {"notes": ["The free electrons' plasma energy is 3.44 eV (1.8 across c and 5.4 along c). The plasmon is given for light polarised along c, where the crystal conducts best. That polarisation's ε₁ first rises through zero at 1.25 eV, but with an ε₂ of 9.8 that is too damped to count as a plasmon. The lowest zero that is sharp, or has little loss, is the plasmon at 18.76 eV.", "Up to 8 eV, the mean ε₂ of the transitions between bands has local peaks of 38 at 0.5 eV, 28 at 1.7 eV and 12 at 6.6 eV. For light polarised along c, the ε₂ of the transitions between bands is already over 1 at 0.3 eV, the lowest energy that is looked at, so no onset is given. A clear window, in which it stays under 1 just above the plasmon, is looked for only where the plasmon lies under 5 eV.", "At 633 nm, by axis, ε is 7.2 + 28i across c and 9.9 + 16i along c. Depending on the polarisation, it reflects 55% across c and 44% along c, a contrast of 11 points.", "Between 0.5 and 5 eV, a small sphere of it in water absorbs with its most prominent peak at 1.20 eV, where its cross-section for each volume is 5.8 μm² per μm³ and ε is −1.8 + 9.8i for the polarisation that absorbs most. By 5 eV that cross-section has risen further, to 41. The sphere's plasmon needs ε₁ near −3.5 and a small ε₂.", "From 0.77 eV to 1.02 eV the crystal is hyperbolic: ε₁ is negative for one polarisation and positive for another, and in both larger in size than ε₂. The loss matters least at 0.86 eV, where ε is 23 + 13i across c and −24 + 13i along c. Its lower end is set by the positive ε₁, and just beyond it ε is 15 + 15i across c. Its upper end is set by the negative ε₁, and just beyond it ε is −10 + 11i along c."]}, "run_times": {"this_property": ["r²SCAN single point with independent-particle optics (10 atoms, 350 k-points, 175-point k-mesh for the optics, 126 bands, k·p interpolation between the k-points): 68 s on 4 vCPUs (AMD EPYC)."]}}